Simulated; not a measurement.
{"formula": "C13H13N3O2S", "space_group": "P-1", "property": "refractive index and optical absorption", "method": {"name": "r²SCAN+rVV10 by independent particles, moved to HSE06's gap, without excitons, local fields, phonons or spin–orbit coupling", "program": "dft", "known_error": "In our tests on three crystals of molecules or rare-gas atoms the refractive index was 6 to 9% too high, partly because their relaxed cells are denser than the measured ones."}, "notes": ["Local fields, which are strong in a molecule or a molecular ion, would lower the index most along its bonds, and can halve the birefringence, though they hardly changed a carbonate's.", "The onsets rest on HSE06's gap, which is too narrow in such crystals, and leave out excitons, which lower a real edge and so take back much of that error, or reverse it. In our two tests, that gap lay 0.3 and 0.4 eV above the measured edge of absorption.", "Coordinates of k are in the reciprocal axes of the conventional cell.", "The remaining notes are on the crystal's structure and ground state.", "In a crystal of molecules, the gap in r²SCAN+rVV10 was typically 35 to 45% narrower than by G₀W₀ in our tests."], "values": {"refractive_index_at_long_wavelengths": 1.8, "electronic_permittivity": 3.22, "refractive_index_at_589_nm": 1.85, "refractive_index_at_589_nm_by_polarisation": {"at 41° from a": 1.58, "at 58° from c": 1.93, "at 23° from b": 2.01}, "birefringence_at_long_wavelengths": 0.372, "birefringence_at_589_nm": 0.436, "abbe_number": 18, "onset_of_direct_absorption_at_1_per_μm_eV": 3.65, "onset_above_band_gap_eV": 0.06, "onset_of_direct_absorption_at_10_per_μm_eV": 3.78, "direct_absorption_at_589_nm_per_μm": 0, "efficiency_of_an_ideal_solar_cell_0.5_μm_thick_by_direct_absorption_percent": 0.7}, "structure": {"cell": {"a": 8.666, "b": 9.744, "c": 9.6, "alpha": 60.38, "beta": 67.21, "gamma": 62.67}, "sites": [["C", "2i", 0.0846, 0.2939, 0.1538], ["C", "2i", 0.1718, 0.7552, 0.1123], ["C", "2i", 0.2103, 0.0005, 0.4042], ["C", "2i", 0.2165, 0.3393, 0.5392], ["C", "2i", 0.2287, 0.3567, 0.1254], ["C", "2i", 0.2282, 0.449, 0.5838], ["C", "2i", 0.2774, 0.0462, 0.5808], ["C", "2i", 0.2783, 0.5858, 0.1041], ["C", "2i", 0.2848, 0.1669, 0.6265], ["C", "2i", 0.3204, 0.7727, 0.6162], ["C", "2i", 0.3369, 0.8739, 0.669], ["C", "2i", 0.3621, 0.1147, 0.7553], ["C", "2i", 0.3679, 0.2346, 0.79], ["H", "2i", 0.0329, 0.6592, 0.7628], ["H", "2i", 0.0489, 0.3453, 0.0357], ["H", "2i", 0.0843, 0.8321, 0.0246], ["H", "2i", 0.0912, 0.7451, 0.2346], ["H", "2i", 0.1545, 0.3857, 0.4386], ["H", "2i", 0.1771, 0.5837, 0.5174], ["H", "2i", 0.2628, 0.8188, 0.0829], ["H", "2i", 0.3604, 0.5934, -0.0169], ["H", "2i", 0.3585, 0.6373, 0.6812], ["H", "2i", 0.3648, 0.5072, 0.1927], ["H", "2i", 0.3955, 0.8196, 0.7734], ["H", "2i", 0.4224, -0.0164, 0.8264], ["H", "2i", 0.4284, 0.1961, 0.8893], ["O", "2i", 0.155, 0.5033, 0.1426], ["O", "2i", 0.3868, 0.2921, 0.0846], ["N", "2i", 0.2131, 0.1098, 0.4465], ["N", "2i", 0.2561, 0.834, 0.4839], ["N", "2i", 0.3018, 0.3994, 0.7078], ["S", "2i", 0.1488, 0.0717, 0.2198]], "relaxed_in": "r²SCAN+rVV10", "starting_structure": "a measured one from the Crystallography Open Database"}, "ground_state": {"method": "r²SCAN+rVV10", "program": "dft", "energy_above_hull_meV_per_atom": 228, "magnetic_order": "none"}, "notes_on_the_results": {"notes": ["Every transition is moved up by 0.78 eV, which makes the least direct gap 3.62 eV, as in HSE06. The band gap in HSE06 is 3.59 eV, and without phonons nothing is absorbed between the two.", "The transition across r²SCAN+rVV10's least direct gap, at a point near k = (0.21, 0.55, 0.63), is weak: its Kane energy 2|p|²/m is 0.02 eV, as a mean over polarisations. The first transition at that point whose mean Kane energy is 1 eV or more lies 1.18 eV higher.", "Some polarisation reaches 1 per μm at 3.62 eV, and each has done so by 4.03 eV. But they don't all reach it at once until 4.57 eV.", "Up to 11 eV, the mean ε₂, smoothed by 0.1 eV, has 7 peaks, of which the lowest in energy and the most prominent are 1.4 at 3.8 eV, 4.8 at 4.8 eV, 2.4 at 6.7 eV and 2.2 at 7.7 eV.", "The remaining notes are on the crystal's structure and ground state.", "Its volume ends 8% smaller than in the measured structure from which it began. The calculation leaves out thermal and zero-point expansion."]}, "run_times": {"this_property": ["HSE06 single point with band energies (64 atoms, 12 k-points, bands at 8 k-points): 34 s on 32 vCPUs (Intel Xeon).", "r²SCAN+rVV10 single point with independent-particle optics (64 atoms, 36 k-points, 249 bands, k·p interpolation between the k-points): 35 s on 16 vCPUs (AMD EPYC).", "r²SCAN+rVV10 single point with independent-particle optics (64 atoms, 36 k-points, 1 k-point for the optics, 89 empty bands): 78 s on 16 vCPUs (Intel Xeon).", "Together these used 48 vCPU-minutes."]}}